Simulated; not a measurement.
{"formula": "CHKN2", "space_group": "P2_12_12_1", "property": "orbital make-up of the electronic states", "method": {"name": "r²SCAN+rVV10, with Löwdin's projections of the states", "program": "our DFT code", "known_error": "In our tests on 61 crystals, our DFT code and VASP agreed within 0.05 eV on a centre and 1 point on a share nine times in ten, but another choice of orbitals often changes a share by 10 to 60% of itself, and typically moves a centre by 0.1 eV, or by 0.3 for an early metal's d and 0.7 for a metal's p."}, "notes": ["Our DFT code projects the states on free atoms' orbitals, made orthogonal by Löwdin's method, and our own script averages over energy, so counts and shares are approximate.", "A shell's centre is the mean energy of the middle 80% of its filled states, over all its element's atoms, and its marks are the means around their 10% and 90% points. Its count includes its share of the bonds, so a formally empty shell has one too.", "What a shell has below the lowest energy that is counted, as in the 2s bands of N, O and F, is left out, so its count can be short.", "Energies are from the valence-band top, and states are counted down to −12 eV, or −17 for K 3p. A shell may have gaps between its marks, so its centre is a mean and needn't be a level. Weight in a distant band can pull a mark far out, and the centre too.", "The shares of the highest filled and the lowest empty state are means over any states that are degenerate with them. Those within 0.3 eV can differ, since a flatter band nearby can outweigh that state.", "The remaining notes are on the crystal's structure and ground state.", "The gap in r²SCAN+rVV10 is typically 20 to 30% too narrow, by our tests."], "caution": "Some of these results are doubtful; see the notes after them.", "structure": {"cell": {"a": 7.059, "b": 8.863, "c": 8.89}, "sites": [["K", "4a", 0.0087, 0.2463, 0.1452], ["K", "4a", 0.2384, 0.106, 0.5094], ["C", "4a", 0.0185, 0.2548, 0.8097], ["C", "4a", 0.2291, 0.4413, 0.4951], ["N", "4a", 0.114, 0.4335, 0.3972], ["N", "4a", 0.1152, 0.8499, 0.703], ["N", "4a", 0.1324, 0.1574, 0.8301], ["N", "4a", 0.1371, 0.5607, 0.0908], ["H", "4a", 0.0752, 0.9533, 0.7442], ["H", "4a", 0.1729, 0.5209, 0.1955]], "relaxed_in": "r²SCAN+rVV10", "starting_structure": "a measured one from the Crystallography Open Database"}, "values": {"filled_shells": {"K 3p": {"electrons_per_atom": 6.0, "centre_eV": -12.2, "lower_mark_eV": -12.3, "upper_mark_eV": -12.1}, "C 2p": {"electrons_per_atom": 2.0, "centre_eV": -4.31, "lower_mark_eV": -6.2, "upper_mark_eV": -3.2}, "N 2p": {"electrons_per_atom": 4.0, "centre_eV": -2.95, "lower_mark_eV": -7.4, "upper_mark_eV": -0.3}, "H 1s": {"electrons_per_atom": 0.5, "centre_eV": -8.07, "lower_mark_eV": -8.4, "upper_mark_eV": -3.7}}, "shares_within_0.3_eV_of_the_valence_band_top_percent": {"N 2p": 97, "the rest": 3}, "shares_within_0.3_eV_of_the_conduction_band_bottom_percent": {"N 2p": 4, "H 1s": 3, "C 2p": 3, "the rest": 89}, "shares_of_the_highest_filled_state_percent": {"N 2p": 97, "C 2p": 1, "the rest": 2}, "shares_of_the_lowest_empty_state_percent": {"N 2p": 3, "H 1s": 3, "C 2p": 2, "the rest": 91}}, "ground_state": {"method": "r²SCAN+rVV10", "program": "our DFT code", "energy_above_hull_meV_per_atom": 21, "magnetic_order": "none"}, "notes_on_the_results": {"notes": ["The highest energy at which K 3p holds most of the states is −12.02 eV, and the next band begins 3.50 eV above that.", "The rest of the states lies in shells that aren't named, such as most elements' outer s, or in no orbital, as between the atoms. At the conduction-band bottom it is so large that the named shells are a poor description. Most metals' empty p shells aren't projected on, so their neighbours' counts and shares take in part of that weight."]}, "run_times": {"this_property": ["Our DFT code, r²SCAN+rVV10 single point with density of states (40 atoms, 36 k-points, 392-point k-mesh for the density of states): 1.9 min on 16 vCPUs (AMD EPYC)."]}}